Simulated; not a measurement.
{"formula": "C18H12MnNO7", "space_group": "P-1", "property": "electric field gradients and quadrupole couplings", "method": {"name": "r²SCAN+rVV10", "program": "dft", "known_error": "In our tests on 74 crystals, 83 quadrupole couplings of various elements lay typically 10% from the measured ones, and within 25% four times in five, though small ones can be far off."}, "notes": ["The gradients are for atoms at rest. Vzz is the tensor's principal value of largest size. A coupling is the size of eQVzz/h, for the isotope's tabulated quadrupole moment Q (Stone, IAEA, INDC(NDS)-0833, 2021). A site's number counts its element's sites in the structure's order.", "Our tests had no ²H, and no ¹⁴N in a molecule. Where water or a CH₃, NH₃ or NH₄ group turns, a measured coupling is an average, and can be far smaller.", "The remaining notes are on the crystal's structure and ground state.", "In a crystal of molecules, the gap in r²SCAN+rVV10 was typically 35 to 45% narrower than by G₀W₀ in our tests."], "caution": "Some of these results are doubtful; see the notes after them.", "values": {"sites": {"N": {"Vzz_1e21_V_per_m2": -4.33, "asymmetry": 0.21, "isotope": "14N", "quadrupole_coupling_size_MHz": 2.14, "highest_NQR_line_MHz": 1.72}, "H1": {"Vzz_1e21_V_per_m2": 2.55, "asymmetry": 0.07, "isotope": "2H", "quadrupole_coupling_size_MHz": 0.177, "highest_NQR_line_MHz": 0.136}, "H2": {"Vzz_1e21_V_per_m2": 2.9, "asymmetry": 0.09, "isotope": "2H", "quadrupole_coupling_size_MHz": 0.2, "highest_NQR_line_MHz": 0.155}, "H3": {"Vzz_1e21_V_per_m2": 2.89, "asymmetry": 0.08, "isotope": "2H", "quadrupole_coupling_size_MHz": 0.199, "highest_NQR_line_MHz": 0.154}, "H4": {"Vzz_1e21_V_per_m2": 2.65, "asymmetry": 0.08, "isotope": "2H", "quadrupole_coupling_size_MHz": 0.183, "highest_NQR_line_MHz": 0.141}, "H5": {"Vzz_1e21_V_per_m2": 2.88, "asymmetry": 0.07, "isotope": "2H", "quadrupole_coupling_size_MHz": 0.199, "highest_NQR_line_MHz": 0.152}, "H6": {"Vzz_1e21_V_per_m2": 2.84, "asymmetry": 0.09, "isotope": "2H", "quadrupole_coupling_size_MHz": 0.196, "highest_NQR_line_MHz": 0.151}, "H7": {"Vzz_1e21_V_per_m2": 2.9, "asymmetry": 0.07, "isotope": "2H", "quadrupole_coupling_size_MHz": 0.2, "highest_NQR_line_MHz": 0.154}, "H8": {"Vzz_1e21_V_per_m2": 2.73, "asymmetry": 0.1, "isotope": "2H", "quadrupole_coupling_size_MHz": 0.188, "highest_NQR_line_MHz": 0.146}, "H9": {"Vzz_1e21_V_per_m2": 2.68, "asymmetry": 0.09, "isotope": "2H", "quadrupole_coupling_size_MHz": 0.185, "highest_NQR_line_MHz": 0.143}, "H10": {"Vzz_1e21_V_per_m2": 2.69, "asymmetry": 0.04, "isotope": "2H", "quadrupole_coupling_size_MHz": 0.186, "highest_NQR_line_MHz": 0.141}, "H11": {"Vzz_1e21_V_per_m2": 2.8, "asymmetry": 0.09, "isotope": "2H", "quadrupole_coupling_size_MHz": 0.193, "highest_NQR_line_MHz": 0.149}, "H12": {"Vzz_1e21_V_per_m2": 2.92, "asymmetry": 0.07, "isotope": "2H", "quadrupole_coupling_size_MHz": 0.202, "highest_NQR_line_MHz": 0.155}, "Mn": {"Vzz_1e21_V_per_m2": 5.51, "asymmetry": 0.99, "isotope": "55Mn", "quadrupole_coupling_size_MHz": 44.0, "highest_NQR_line_MHz": 11.6}, "C1": {"Vzz_1e21_V_per_m2": -3.86, "asymmetry": 0.11}, "C2": {"Vzz_1e21_V_per_m2": 1.79, "asymmetry": 0.48}, "C3": {"Vzz_1e21_V_per_m2": 3.88, "asymmetry": 0.15}, "C4": {"Vzz_1e21_V_per_m2": -6.62, "asymmetry": 0.03}, "C5": {"Vzz_1e21_V_per_m2": -6.57, "asymmetry": 0.07}, "C6": {"Vzz_1e21_V_per_m2": 1.87, "asymmetry": 0.32}, "C7": {"Vzz_1e21_V_per_m2": 4.11, "asymmetry": 0.28}, "C8": {"Vzz_1e21_V_per_m2": -7.07, "asymmetry": 0.02}, "C9": {"Vzz_1e21_V_per_m2": 1.59, "asymmetry": 0.66}, "C10": {"Vzz_1e21_V_per_m2": 3.01, "asymmetry": 0.14}, "C11": {"Vzz_1e21_V_per_m2": -2.83, "asymmetry": 0.97}, "C12": {"Vzz_1e21_V_per_m2": 3.48, "asymmetry": 0.92}, "C13": {"Vzz_1e21_V_per_m2": -7.11, "asymmetry": 0.04}, "C14": {"Vzz_1e21_V_per_m2": -2.71, "asymmetry": 0.99}, "C15": {"Vzz_1e21_V_per_m2": 2.6, "asymmetry": 0.22}, "C16": {"Vzz_1e21_V_per_m2": 2.56, "asymmetry": 0.15}, "C17": {"Vzz_1e21_V_per_m2": 5.26, "asymmetry": 0.07}, "C18": {"Vzz_1e21_V_per_m2": 4.11, "asymmetry": 0.12}, "O1": {"Vzz_1e21_V_per_m2": -0.68, "asymmetry": 0.32, "isotope": "17O", "quadrupole_coupling_size_MHz": 0.42, "highest_NQR_line_MHz": 0.124}, "O2": {"Vzz_1e21_V_per_m2": 17.5, "asymmetry": 0.67, "isotope": "17O", "quadrupole_coupling_size_MHz": 10.8, "highest_NQR_line_MHz": 3.02}, "O3": {"Vzz_1e21_V_per_m2": -0.69, "asymmetry": 0.74, "isotope": "17O", "quadrupole_coupling_size_MHz": 0.429, "highest_NQR_line_MHz": 0.118}, "O4": {"Vzz_1e21_V_per_m2": -1.58, "asymmetry": 0.82, "isotope": "17O", "quadrupole_coupling_size_MHz": 0.978, "highest_NQR_line_MHz": 0.266}, "O5": {"Vzz_1e21_V_per_m2": 15.3, "asymmetry": 0.38, "isotope": "17O", "quadrupole_coupling_size_MHz": 9.49, "highest_NQR_line_MHz": 2.77}, "O6": {"Vzz_1e21_V_per_m2": -14.6, "asymmetry": 0.03, "isotope": "17O", "quadrupole_coupling_size_MHz": 9.03, "highest_NQR_line_MHz": 2.71}, "O7": {"Vzz_1e21_V_per_m2": -1.83, "asymmetry": 0.77, "isotope": "17O", "quadrupole_coupling_size_MHz": 1.13, "highest_NQR_line_MHz": 0.311}}}, "structure": {"cell": {"a": 6.854, "b": 11.171, "c": 11.816, "alpha": 67.86, "beta": 84.17, "gamma": 87.78}, "sites": [["N", "2i", 0.2363, 0.1718, 0.0445], ["H", "2i", -0.0166, 0.3821, 0.6181], ["H", "2i", 0.0946, 0.6132, 0.1807], ["H", "2i", 0.0953, 0.776, 0.6112], ["H", "2i", 0.1801, 0.3638, 0.7102], ["H", "2i", 0.252, 0.5473, 0.0189], ["H", "2i", 0.2914, 0.017, 0.991], ["H", "2i", 0.3999, 0.4761, 0.8925], ["H", "2i", 0.3876, 0.3153, 0.3558], ["H", "2i", 0.4115, 0.6637, 0.5676], ["H", "2i", 0.4459, 0.6232, 0.2492], ["H", "2i", 0.4838, 0.1788, 0.4728], ["H", "2i", 0.4958, 0.1406, 0.8005], ["Mn", "2i", 0.0681, 0.0724, 0.2065], ["C", "2i", 0.0099, 0.5795, 0.7057], ["C", "2i", 0.0176, 0.7086, 0.694], ["C", "2i", 0.0716, 0.2523, 0.215], ["C", "2i", 0.0727, 0.9234, 0.1808], ["C", "2i", 0.0745, 0.9955, 0.6487], ["C", "2i", 0.0876, 0.5133, 0.1906], ["C", "2i", 0.1238, 0.4227, 0.6231], ["C", "2i", 0.1548, 0.8619, 0.8674], ["C", "2i", 0.1722, 0.3457, 0.1107], ["C", "2i", 0.1779, 0.4746, 0.0996], ["C", "2i", 0.2649, 0.2994, 0.0191], ["C", "2i", 0.2664, 0.4191, 0.5185], ["C", "2i", 0.2942, 0.0458, 0.2832], ["C", "2i", 0.3191, 0.1188, 0.9666], ["C", "2i", 0.379, 0.3743, 0.9125], ["C", "2i", 0.4342, 0.188, 0.8607], ["C", "2i", 0.4553, 0.2818, 0.4421], ["C", "2i", 0.4657, 0.3188, 0.8334], ["O", "2i", 0.0741, 0.828, 0.164], ["O", "2i", 0.1026, 0.5536, 0.6103], ["O", "2i", 0.1658, 0.0354, 0.5552], ["O", "2i", 0.2954, 0.8156, 0.91], ["O", "2i", 0.3196, 0.2979, 0.5374], ["O", "2i", 0.3222, 0.5126, 0.4297], ["O", "2i", 0.4359, 0.0337, 0.3299]], "relaxed_in": "r²SCAN+rVV10", "starting_structure": "a measured one from the Crystallography Open Database"}, "ground_state": {"method": "r²SCAN+rVV10", "program": "dft", "energy_above_hull_meV_per_atom": 301, "magnetic_order": "none"}, "notes_on_the_results": {"notes": ["By Löwdin's projections, Mn's d orbitals hold 5.95 electrons, and dxy + dx²−y² − (dxz + dyz)/2 − dz² is +0.08, with z along the axis of Vzz. These counts move charge from anions to cations, so they compare only between sites with like neighbours, and to about 0.03 electron. A positive imbalance makes Vzz more positive, but uneven p orbitals, which aren't counted, often outweigh it.", "Where the asymmetry is near 1, Vzz's sign and axis say little."]}, "run_times": {"this_property": ["r²SCAN+rVV10 single point with electric field gradients (78 atoms, 54 k-points): 66 s on 16 vCPUs (Intel Xeon).", "r²SCAN+rVV10 single point (78 atoms, 54 k-points): 75 s on 16 vCPUs (Intel Xeon).", "Together these used 38 vCPU-minutes."]}}